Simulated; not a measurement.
{"defect": "a vacancy of O", "place": "0.4 Å into the amorphous SiO₂ from interface 2, β-Ga₂O₃(-201) over amorphous SiO₂", "stack": "amorphous SiO₂ on β-Ga₂O₃(-201)", "series": ["the O vacancy in a stack of amorphous SiO₂ on β-Ga₂O₃(-201), by its depth at interface 2, β-Ga₂O₃(-201) over amorphous SiO₂"], "model": "The clean cell has 249 atoms and is 10.6 × 10.6 Å in the plane. It repeats 14 Å of β-Ga₂O₃ and 13 Å of amorphous SiO₂, with no vacuum. The periodic stack has 14 Å of β-Ga₂O₃(-201), at its own lattice, and 13 Å of amorphous SiO₂, with two abrupt interfaces and no hydrogen. The glass was melted and quenched between the crystal's faces, with springs to keep the crystal whole, on the learned potential NEP89, and then annealed on the learned potential PET-MAD, while a restraint kept the layers from polarising along the normal. This one was chosen from 8 that r²SCAN relaxed, by their energies, gaps, built-in fields and odd coordinations. r²SCAN aged it by keeping whichever of 210 local disturbances lowered it, and relaxed its atoms and its period. In r²SCAN its highest filled orbital is a tail state, mostly on one O atom. It is one model of many possible local structures. In HSE06 the clean stack has filled states on O up to 0.4 eV over the crystal's valence edge, which can take a hole from a defect.", "method": "Plane-wave PAW DFT in our DFT code, with waves that fade out about a cutoff of 510 eV and end at 561, the one k-point (¼, ¼, ¼) and 0.01 eV of Gaussian smearing. The meta-GGA r²SCAN and the screened hybrid HSE06 each relaxed all the atoms, at a fixed lattice. The learned potential PET-MAD, which knows no charge, relaxed 58 starts near this site and proposed 26 forms. Rough neutral single points, and then the relaxed states' orbitals, suggested which charges could be stable with the Fermi level between about -0.4 and 5.8 eV on HSE06's scale below. No charge past ±4 was tried, nor past ±2 in a cell that differs from the clean one only by an O atom or an added H. r²SCAN relaxed the likeliest forms, and some that were built by rule, with the charge +2, +1 or 0. In each charge that it held, it also relaxed any new form among the lowest two that another learned potential found from those forms and 32 or more distortions. That search had two rounds, whose starts and forms are counted together, repeats included. The second had more and other distortions, and handed up to twice as many forms to r²SCAN. In the end each charge's Gaussian was moved across the layers from the defect's centre, by its fitted dipole over that charge and by 4 Å at most. The dipole was fitted again there, and that correction is the one used unless it gave a lower energy. The forms were then ranked again. HSE06 relaxed the lowest of them and further starts, with the charge +2, +1 or 0. Each charge's lowest state was then solved again, in every functional, with a free spin and a search for lower electronic states. A charge counts only if it stays at the defect. Its periodic images are removed by this study's own solution of Komsa and Pasquarello's model, with a Gaussian charge and a fitted dipole between layers of calculated permittivity, lined up at the far atoms. As a check, HSE06 relaxed each state again in a cell of twice the area, without that search. A layer's band edges are calculated apart, in the same functional on a k-mesh, and lined up by the potential at its inner atoms. They are the bulk material's, and lack a thin layer's confinement, though a monolayer's are those of the lone sheet. A crystal's have r²SCAN's shift from spin–orbit coupling, which nothing else has, and a glass's lie in the tails of its bands. No energy has vibrations or temperature.", "known_errors": "Against 10 measured levels of dangling bonds at Si and SiC under SiO₂, HSE06 was 0.58 eV off on average (28% of the gap). That failed our check, as it did no better between like cases than predicting no change. On Si its +1/0 levels were on average 0.31 eV too low (28%), and its 0/−1 levels 0.13 eV too high (12%). On SiC those of a C adatom over a second-layer C, which may not be the measured centre, were 2.01 eV too high (62%). Against 46 measured levels of main-group defects in bulk crystals, placed in the middle of such stacks' channels, HSE06 gave a value for 43, and was 0.13 eV off on average (7% of the gap). That missed our marks, but beat predicting no change between like cases. Against 24 measured levels of transition metals placed likewise, HSE06 was 0.18 eV off on average (13% of the gap). That passed our check. Against 9 measured levels in insulators, which are less surely assigned, HSE06 gave a value for 7, and was 0.54 eV off on average (8% of the insulator's calculated gap), mostly too low. That missed our marks, but beat predicting no change between like cases. Against 36 measured valence offsets at insulators, HSE06 was 0.73 eV off on average (36% of their size), mostly too low. That missed our marks, but beat predicting no change between like cases. HSE06's isotropic hyperfine couplings were a median of 22% from 9 measured ones. That missed our marks, but beat predicting no change between like cases. This stack's HSE06 barrier for holes from β-Ga₂O₃ into amorphous SiO₂, as a mean over its interfaces, is 0.39 eV (39%) under the median of 3 laboratories' measurements, which span 0.8 eV. A 4×4 k-mesh moved r²SCAN's formation energies of seven defects by up to 0.03 eV (about 1%) in a stack on Si that is 12 Å wide, and a Si vacancy's by 0.18 eV (about 5%) in one of 11 Å. The search for forms had one round unless the method says two, and it can miss a lower one, above all in a glass. After one round, a harder search put some charge over 0.1 eV lower in r²SCAN in 18 of 70 random defects, by 0.55 eV on average (19% of those formation energies) and up to 1.3. After two, a third round did so in 8 of 50 others, by 0.47 eV on average (23% of those formation energies) and up to 1.0. A state with fewer than two unpaired electrons had our DFT code's light search for lower electronic states, and its standard one lowered none of 180 such states. In 139 defects, VASP's r²SCAN levels on the same structures differed by 0.02 eV on average (0.8% of the first layer's HSE06 gap).", "notes": ["In HSE06 these atoms have left their sites in the clean stack, by up to 1.9 Å: in charge +1, Ga5. The energies and levels of such a charge include that rearrangement.", "In charge +1 the atoms ended in different forms in HSE06 and r²SCAN, so part of their difference is one of structure.", "In a cell of twice the area, charge +2 relaxed to other bonds, which is part of its change there.", "The defect may have further levels in its own layer's wider gap, since a charge whose orbital lies in the bands of β-Ga₂O₃ can't be kept on it here."], "conventions": "Edges, levels and orbitals count from each functional's own valence edge of β-Ga₂O₃, where that layer comes nearest to the defect. A formation energy has the Fermi level there, and exchanges atoms with O₂ molecules. Atoms keep their numbers in the clean stack. The near atoms' places count from the defect's centre, with z across the layers. Each is at its periodic image nearest that, so a bond may cross the cell's edge. An IAO charge is an atom's charge in our DFT code's intrinsic atomic orbitals. A distortion includes any shift of whole layers against each other, which so small a cell can exaggerate.", "the_site_in_the_clean_stack_in_HSE06": {"atoms": [{"atom": "O199", "bonds_angstrom": ["Si 1.679", "Ga 1.952", "Ga 2.060"], "bond_angles_degrees": [88.4, 112.7, 124.9], "iao_charge": -0.81}], "distances_between_its_neighbours_angstrom": [2.8, 3.03, 3.32]}, "band_edges_eV": {"HSE06": {"β-Ga₂O₃": {"valence": 0.0, "conduction": 4.19}, "amorphous SiO₂": {"valence": -0.37, "conduction": 7.1}}, "HISS": {"β-Ga₂O₃": {"valence": 0.0, "conduction": 5.35}, "amorphous SiO₂": {"valence": -0.38, "conduction": 8.16}}, "TASK": {"β-Ga₂O₃": {"valence": 0.0, "conduction": 4.22}, "amorphous SiO₂": {"valence": -0.43, "conduction": 8.07}}, "r²SCAN": {"β-Ga₂O₃": {"valence": 0.0, "conduction": 3.02}, "amorphous SiO₂": {"valence": -0.35, "conduction": 6.02}}, "G₀W₀ from HSE06, in the bulk crystal, on HSE06's scale, with no like correction to the defect's levels": {"known_error": "G₀W₀'s edges aren't shown to be better than the hybrids'. It has no vertex terms or vibrations, its gap of Si is 1.41 eV, or 26% over the 1.12 measured at room temperature, and a start from r²SCAN made seven crystals' gaps 6 to 15% narrower.", "β-Ga₂O₃": {"valence": -1.09, "conduction": 4.38}}}, "lowest held charges as the Fermi level rises through the gap of β-Ga₂O₃": {"HSE06": ["+2", "+1", "0"], "HISS": ["+2", "+1", "0"], "TASK": ["+2", "+1", "0"], "r²SCAN": ["+2", "+1", "0"]}, "charge_transition_levels": [{"charges": "+2/+1", "eV": {"HSE06": 3.31, "HISS": 4.13, "TASK": 2.04, "r²SCAN": 2.39}, "against β-Ga₂O₃": {"in the gap": ["HSE06", "HISS", "TASK", "r²SCAN"]}, "in_HSE06": {"both_charges_can_be_the_lowest": true, "mass_weighted_distortion_angstrom_root_u": 19.0, "note": "The two charges differ in their bonds, so the distortion and any relaxation energy include that rebonding, which may have a barrier.", "from the edges of β-Ga₂O₃, eV": {"over_valence": 3.31, "under_conduction": 0.88}, "from the edges of amorphous SiO₂, eV": {"over_valence": 3.68, "under_conduction": 3.79}, "at the fixed atoms of charge +1": {"vertical_level_eV": 1.1, "relaxation_energy_eV": 2.21}, "eV in a cell of twice the area": 3.43}}, {"charges": "+1/0", "eV": {"HSE06": 3.6, "HISS": 4.37, "TASK": 3.28, "r²SCAN": 2.72}, "against β-Ga₂O₃": {"in the gap": ["HSE06", "HISS", "TASK", "r²SCAN"]}, "in_HSE06": {"both_charges_can_be_the_lowest": true, "mass_weighted_distortion_angstrom_root_u": 11.3, "note": "The two charges differ in their bonds, so the distortion and any relaxation energy include that rebonding, which may have a barrier.", "from the edges of β-Ga₂O₃, eV": {"over_valence": 3.6, "under_conduction": 0.59}, "from the edges of amorphous SiO₂, eV": {"over_valence": 3.97, "under_conduction": 3.5}, "at the fixed atoms of charge +1": {"vertical_level_eV": 4.6, "relaxation_energy_eV": 1.0}, "at the fixed atoms of charge 0": {"vertical_level_eV": 2.0, "relaxation_energy_eV": 1.6}, "eV in a cell of twice the area": 3.59}}], "U = E(q+1) + E(q−1) − 2E(q), in eV, by q": {"+1": {"HSE06": 0.29, "HISS": 0.24, "TASK": 1.23, "r²SCAN": 0.32}}, "charge_states": [{"charge": "+2", "formation_energy_eV": {"HSE06": -2.47, "HISS": -3.51, "r²SCAN": -0.5}, "in_HSE06": {"net_spin_moment_mu_B": 0, "atoms": [{"atom": "Si172", "bonds_angstrom": {"O242": 1.601, "O238": 1.605, "O122": 1.653, "O134": 1.703}, "bond_angles_degrees": [93.1, 100.0, 103.4, 114.3, 118.7, 127.9], "iao_charge": 1.81, "iao_charge_in_the_clean_stack": 1.8}, {"atom": "Ga5", "bonds_angstrom": {"O147": 1.763, "O146": 1.793, "O134": 1.851, "O107": 2.04}, "bond_angles_degrees": [87.9, 88.7, 103.5, 122.6, 124.0, 126.2], "iao_charge": 1.2, "iao_charge_in_the_clean_stack": 1.21}, {"atom": "Ga1", "bonds_angstrom": {"O150": 1.789, "O133": 1.792, "O146": 1.792, "O106": 2.131}, "bond_angles_degrees": [84.0, 85.3, 116.3, 118.2, 120.0, 121.5], "iao_charge": 1.18, "iao_charge_in_the_clean_stack": 1.19}, {"atom": "Ga10", "bonds_angstrom": {"O96": 1.863, "O140": 1.921, "O117": 1.949, "O126": 2.022, "O119": 2.054}, "iao_charge": 1.12, "iao_charge_in_the_clean_stack": 1.12}, {"atom": "O134", "bonds_angstrom": {"Si172": 1.703, "Ga5": 1.851, "Ga6": 2.136}, "bond_angles_degrees": [91.5, 116.0, 145.4], "iao_charge": -0.81, "iao_charge_in_the_clean_stack": -0.79}, {"atom": "Ga15", "bonds_angstrom": {"O101": 1.867, "O106": 1.914, "O150": 1.933, "O117": 1.994, "O126": 2.015}, "iao_charge": 1.13, "iao_charge_in_the_clean_stack": 1.12}, {"atom": "O130", "bonds_angstrom": {"Si173": 1.662, "Ga14": 1.982, "Ga9": 2.045}, "bond_angles_degrees": [97.4, 118.0, 127.0], "iao_charge": -0.81, "iao_charge_in_the_clean_stack": -0.8}, {"atom": "Ga56", "bonds_angstrom": {"O135": 1.795, "O144": 1.81, "O142": 1.83, "O245": 2.111}, "bond_angles_degrees": [93.1, 101.9, 111.9, 112.0, 112.7, 121.8], "iao_charge": 1.16, "iao_charge_in_the_clean_stack": 1.15}], "distances_across_the_defect_angstrom": {"Ga5–Ga1": 3.04, "Si172–Ga5": 3.39, "Si172–Ga1": 3.97}, "new_bonds_angstrom": {"Ga1–O106": 2.13, "Ga5–O107": 2.04, "Ga56–O245": 2.11, "O134–Si172": 1.7}, "broken_bonds_angstrom": {"Ga10–O134": 2.68, "Ga15–O130": 2.58, "Ga56–O102": 2.85}, "largest_move_of_a_host_atom_angstrom": {"within 5 Å": 0.85, "beyond": 0.64}, "included_correction_for_periodic_images_eV": 0.19, "near_atoms_angstrom": {"O134": [0.25, 1.07, 1.38], "Si172": [-0.89, 1.69, 0.28], "O242": [-1.58, 0.93, -0.95], "O146": [1.18, -1.63, 1.17], "Ga5": [1.76, 0.02, 1.59], "O133": [-1.73, -0.73, 1.85], "Ga1": [-0.5, -2.01, 1.66], "O238": [0.0, 2.82, -0.43], "O122": [-1.94, 2.14, 1.47], "Ga6": [-1.25, 0.85, 2.89], "Si177": [-2.26, 1.45, -2.38], "O147": [3.38, 0.61, 1.24], "O229": [1.35, -1.52, -3.07], "O216": [-0.74, -3.0, -2.08], "O186": [1.63, -3.2, -1.01], "Si151": [0.84, -2.91, -2.41], "O150": [-1.11, -3.67, 1.36], "O107": [2.46, -0.75, 3.34], "Ga14": [2.29, -2.6, 2.55], "Ga10": [1.17, 3.12, 2.84], "O106": [0.39, -2.9, 3.38], "O119": [-0.65, 2.64, 3.67], "O126": [0.02, 4.29, 1.66], "O140": [2.72, 3.41, 1.74], "O96": [2.03, 1.85, 3.9], "O130": [2.0, -4.24, 1.49], "Si173": [2.22, -4.43, -0.15], "Ga15": [-0.2, -4.61, 2.78], "O117": [1.46, 4.83, 3.73], "Ga9": [3.29, 5.04, 2.74], "O101": [-1.68, -5.24, 3.73], "O245": [-1.33, -4.05, -11.21], "O142": [-1.02, -1.62, -13.37], "Ga56": [-1.49, -3.38, -13.21], "O135": [-0.35, -4.47, 13.01], "O144": [-3.21, -3.92, -13.35]}}, "change of HSE06's formation energy in a cell of twice the area, eV": -0.07, "higher_forms_without_the_electronic_search": {"HSE06": [{"eV_higher": 0.05, "net_spin_moment_mu_B": 0, "new_bonds_angstrom": {"Ga1–O106": 2.14, "Ga5–O107": 2.04, "O134–Si172": 1.71}, "broken_bonds_angstrom": {"Ga10–O134": 2.68, "Ga15–O130": 2.57}}], "r²SCAN": [{"eV_higher": 0.06, "net_spin_moment_mu_B": 0, "new_bonds_angstrom": {"Ga1–O106": 2.15, "Ga5–O107": 2.05, "O134–Si172": 1.72}, "broken_bonds_angstrom": {"Ga10–O134": 2.62, "Ga15–O130": 2.54}}, {"eV_higher": 1.35, "net_spin_moment_mu_B": 0, "new_bonds_angstrom": {"Ga1–O106": 2.11, "Ga5–O107": 2.05, "Ga12–O122": 2.29, "O148–Si172": 1.76}, "broken_bonds_angstrom": {"Ga11–O148": 2.57}}]}}, {"charge": "+1", "formation_energy_eV": {"HSE06": 0.84, "HISS": 0.62, "r²SCAN": 1.89}, "in_HSE06": {"net_spin_moment_mu_B": 1, "atoms": [{"atom": "Si172", "bonds_angstrom": {"O238": 1.615, "O242": 1.621, "O122": 1.655, "O134": 1.681}, "bond_angles_degrees": [94.6, 99.1, 101.9, 112.8, 120.4, 129.7], "iao_charge": 1.79, "iao_charge_in_the_clean_stack": 1.8}, {"atom": "Ga5", "bonds_angstrom": {"O147": 1.873, "O146": 1.925, "O123": 2.01}, "bond_angles_degrees": [83.9, 86.9, 96.7], "iao_charge": 0.87, "iao_charge_in_the_clean_stack": 1.21}, {"atom": "Ga1", "bonds_angstrom": {"O146": 1.776, "O133": 1.803, "O150": 1.811, "O106": 2.221}, "bond_angles_degrees": [80.6, 83.2, 109.5, 117.7, 124.6, 124.9], "iao_charge": 1.18, "iao_charge_in_the_clean_stack": 1.19}, {"atom": "O134", "bonds_angstrom": {"Si172": 1.681, "Ga6": 2.011, "Ga10": 2.026}, "bond_angles_degrees": [94.2, 97.2, 120.1], "iao_charge": -0.81, "iao_charge_in_the_clean_stack": -0.79}, {"atom": "Ga10", "bonds_angstrom": {"O96": 1.886, "O140": 1.892, "O134": 2.026, "O126": 2.102, "O119": 2.148}, "iao_charge": 1.14, "iao_charge_in_the_clean_stack": 1.12}, {"atom": "O117", "bonds_angstrom": {"Ga25": 1.905, "Ga15": 1.956, "Ga9": 2.011}, "bond_angles_degrees": [106.5, 115.4, 122.5], "iao_charge": -0.74, "iao_charge_in_the_clean_stack": -0.73}], "distances_across_the_defect_angstrom": {"Ga5–Ga1": 3.63, "Si172–Ga1": 3.97, "Si172–Ga5": 4.81}, "new_bonds_angstrom": {"Ga1–O106": 2.22, "Ga5–O123": 2.01, "O134–Si172": 1.68}, "broken_bonds_angstrom": {"Ga5–O134": 3.8, "Ga10–O117": 2.35}, "largest_move_of_a_host_atom_angstrom": {"within 5 Å": 1.88, "beyond": 0.46}, "hirshfeld_spins": {"Ga5": 0.67}, "hyperfine_couplings_MHz": [{"atom": "Ga5", "isotope": "Ga-69", "isotropic": 5602.4, "principal_values": [5511.3, 5517.5, 5778.3]}, {"atom": "O147", "isotope": "O-17", "isotropic": -55.7, "principal_values": [-85.6, -41.1, -40.3]}, {"atom": "O146", "isotope": "O-17", "isotropic": -65.6, "principal_values": [-81.5, -58.0, -57.3]}, {"atom": "O123", "isotope": "O-17", "isotropic": -50.8, "principal_values": [-66.1, -43.1, -43.1]}], "localised_orbitals": [{"eV": 1.92, "spin": "up", "filling": 1.0, "share_on_the_near_atoms": 0.84, "largest_shares": {"Ga5": 0.61, "O147": 0.1}}, {"eV": 4.24, "spin": "down", "filling": 0.0, "share_on_the_near_atoms": 0.64, "largest_shares": {"Ga5": 0.44}}], "included_correction_for_periodic_images_eV": 0.07, "near_atoms_angstrom": {"O134": [0.18, 1.38, 1.47], "O242": [-1.61, 0.95, -0.89], "Si172": [-0.99, 1.81, 0.34], "O146": [1.36, -1.49, 1.35], "Ga1": [-0.35, -1.9, 1.61], "O133": [-1.67, -0.69, 1.82], "O238": [-0.23, 2.95, -0.51], "Ga5": [2.93, -0.99, 0.35], "Ga6": [-1.16, 0.87, 2.88], "O122": [-2.12, 2.22, 1.47], "Si177": [-2.28, 1.44, -2.33], "O186": [1.47, -3.15, -0.93], "O229": [1.33, -1.52, -3.06], "O147": [3.37, 0.51, 1.38], "O216": [-0.83, -2.95, -2.19], "Si151": [0.77, -2.89, -2.4], "Ga10": [1.14, 2.81, 2.53], "O150": [-1.07, -3.55, 1.39], "O106": [0.44, -2.88, 3.44], "O119": [-0.68, 2.66, 3.67], "O126": [0.0, 4.32, 1.63], "O140": [2.73, 3.35, 1.66], "O123": [3.9, -2.09, 1.72], "O96": [2.04, 1.86, 3.9], "Ga15": [-0.12, -4.6, 2.75], "O117": [1.49, 4.83, 3.67], "Ga9": [3.24, 5.03, 2.69], "Ga25": [1.38, 4.84, 5.57]}}, "change of HSE06's formation energy in a cell of twice the area, eV": 0.05, "higher_forms_without_the_electronic_search": {"r²SCAN": [{"eV_higher": 0.24, "net_spin_moment_mu_B": 1, "new_bonds_angstrom": {"Ga5–O107": 2.02, "Ga12–O122": 2.16, "O133–Si172": 1.67}, "broken_bonds_angstrom": {"Ga7–O133": 3.09}}, {"eV_higher": 0.48, "net_spin_moment_mu_B": 1, "new_bonds_angstrom": {"Ga5–O107": 2.07, "O134–Si172": 1.71}, "broken_bonds_angstrom": {"Ga10–O134": 2.59}}]}}, {"charge": "0", "formation_energy_eV": {"HSE06": 4.44, "HISS": 4.99, "r²SCAN": 4.61}, "in_HSE06": {"net_spin_moment_mu_B": 0, "atoms": [{"atom": "Si172", "bonds_angstrom": {"O238": 1.616, "O242": 1.624, "O122": 1.653, "O134": 1.685}, "bond_angles_degrees": [94.0, 99.3, 102.1, 111.7, 120.9, 130.9], "iao_charge": 1.78, "iao_charge_in_the_clean_stack": 1.8}, {"atom": "Ga5", "bonds_angstrom": {"O147": 2.019, "O146": 2.021}, "bond_angles_degrees": [89.5], "iao_charge": 0.48, "iao_charge_in_the_clean_stack": 1.21}, {"atom": "Ga1", "bonds_angstrom": {"O146": 1.762, "O133": 1.807, "O150": 1.811, "O106": 2.19}, "bond_angles_degrees": [81.7, 84.3, 111.3, 120.2, 122.0, 124.6], "iao_charge": 1.15, "iao_charge_in_the_clean_stack": 1.19}, {"atom": "O134", "bonds_angstrom": {"Si172": 1.685, "Ga6": 2.015, "Ga10": 2.056}, "bond_angles_degrees": [94.5, 98.0, 119.4], "iao_charge": -0.8, "iao_charge_in_the_clean_stack": -0.79}], "distances_across_the_defect_angstrom": {"Ga5–Ga1": 3.39, "Si172–Ga5": 3.56, "Si172–Ga1": 4.02}, "new_bonds_angstrom": {"Ga1–O106": 2.19, "O134–Si172": 1.69}, "broken_bonds_angstrom": {"Ga5–O134": 2.79}, "largest_move_of_a_host_atom_angstrom": {"within 5 Å": 1.16, "beyond": 0.41}, "localised_orbitals": [{"eV": 2.84, "spin": "both", "filling": 1.0, "share_on_the_near_atoms": 0.9, "largest_shares": {"Ga5": 0.61, "O147": 0.1}}], "included_correction_for_periodic_images_eV": 0.0, "near_atoms_angstrom": {"Ga5": [1.97, -0.18, 0.0], "O134": [0.19, 1.37, 1.49], "Si172": [-0.96, 1.81, 0.34], "O242": [-1.61, 0.97, -0.89], "O146": [1.28, -1.48, 1.39], "Ga1": [-0.39, -1.94, 1.69], "O133": [-1.7, -0.7, 1.85], "O238": [-0.18, 2.95, -0.5], "Ga6": [-1.18, 0.85, 2.88], "O122": [-2.1, 2.22, 1.46], "Si177": [-2.26, 1.45, -2.33], "O147": [3.27, 0.55, 1.36], "O186": [1.52, -3.15, -0.97], "O229": [1.32, -1.53, -3.12], "O216": [-0.81, -2.95, -2.19], "Si151": [0.79, -2.88, -2.4], "Ga10": [1.15, 2.83, 2.57], "O150": [-1.08, -3.59, 1.4], "O106": [0.42, -2.92, 3.47]}}, "change of HSE06's formation energy in a cell of twice the area, eV": 0.04, "higher_forms_without_the_electronic_search": {"HSE06": [{"eV_higher": 0.1, "net_spin_moment_mu_B": 0, "new_bonds_angstrom": {"Ga1–O106": 2.05, "Ga5–Si172": 2.35, "Ga12–O122": 1.93, "O134–Si172": 1.68}, "broken_bonds_angstrom": {"Ga5–O134": 2.55, "Ga11–O126": 2.36, "Ga15–O130": 2.57, "Ga59–O220": 3.07, "O122–Si172": 3.3}}], "r²SCAN": [{"eV_higher": 0.1, "net_spin_moment_mu_B": 0, "new_bonds_angstrom": {"Ga1–O106": 2.06, "Ga5–Si172": 2.34, "Ga12–O122": 1.94, "O134–Si172": 1.68}, "broken_bonds_angstrom": {"Ga5–O134": 2.54, "Ga15–O130": 2.54, "Ga59–O220": 2.98, "O122–Si172": 3.29}}, {"eV_higher": 0.44, "net_spin_moment_mu_B": 0, "new_bonds_angstrom": {"Ga1–O106": 2.11, "Ga5–Si172": 2.49}}, {"eV_higher": 0.84, "net_spin_moment_mu_B": 0, "new_bonds_angstrom": {"Ga1–Si172": 2.75, "Ga5–O107": 2.02}}]}}], "to_add_to_HSE06's_formation_energies_eV": {"with O from amorphous SiO₂ that is in equilibrium with the element Si": -4.29}, "agreement_of_the_functionals": {"formation_energies_of_one_sign": "3 of 3"}, "run_times": ["r²SCAN relaxation in our DFT code, 23 runs (248 to 249 atoms): 51 to 439 s each on 16 vCPUs (AMD EPYC, AMD EPYC 9755, Intel Xeon, Intel Xeon 6975P-C).", "search of the defect's forms with the learned potential PET-MAD, 2 runs (248 atoms): 439 to 563 s each on 16 vCPUs (AMD EPYC).", "r²SCAN single point with a search for lower states in our DFT code, 4 runs (248 to 249 atoms): 101 to 399 s each on 16 vCPUs (AMD EPYC, Intel Xeon).", "r²SCAN rough single points on the proposed forms in our DFT code, 5 runs (248 atoms): 20 to 196 s each on 16 vCPUs (AMD EPYC, Intel Xeon).", "relaxations with a learned potential, and not DFT, 6 runs (248 atoms): 8 to 16 s each on one shared H100.", "HSE06 relaxation in our DFT code (249 atoms): 293 s on 16 vCPUs (AMD EPYC).", "HSE06 single point with a search for lower states in our DFT code (249 atoms): 37 s on one H200.", "HSE06 relaxation in our DFT code, 9 runs (248 to 497 atoms): 16 to 78 s each on one H100.", "HSE06 single point with a search for lower states in our DFT code, 8 runs (248 atoms): 35 to 92 s each on one H100.", "r²SCAN single point with a search for lower states in our DFT code (248 atoms): 12 s on one H100.", "HISS single point with a search for lower states in our DFT code, 4 runs (248 to 249 atoms): 48 to 61 s each on one H100.", "TASK single point with a search for lower states in our DFT code, 3 runs (248 atoms): 12 to 16 s each on one H100.", "TASK single point with a search for lower states in our DFT code (249 atoms): 143 s on 16 vCPUs (AMD EPYC).", "r²SCAN relaxation in our DFT code (249 atoms): 12 s on one H100.", "HSE06 relaxation in our DFT code (498 atoms): 26 s on one H200."]}